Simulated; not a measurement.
{"formula": "C8H8Cl2N4Zn", "space_group": "Ccce", "property": "band gap", "method": {"name": "HSE06, without phonons or spin–orbit coupling, but for the values that name the coupling", "program": "dft", "known_error": "In our tests on 150 semiconductors to which it gave 1 to 4 eV, HSE06 missed the measured gap by 0.3 eV on average, and was up to about 1 eV too narrow in ionic ones."}, "values": {"band_gap_eV": 3.6, "gap_type": "direct", "valence_top_at": "Γ", "conduction_bottom_at": "Γ", "least_direct_gap_eV": 3.6, "band_gap_with_spin_orbit_eV": 3.6}, "structure": {"origin_choice": 2, "cell": {"a": 10.051, "b": 10.456, "c": 10.112}, "sites": [["Zn", "4a", 0, 0.25, 0.25], ["C", "16i", 0.1456, 0.171, 0.5069], ["C", "16i", 0.2423, 0.1724, 0.6047], ["N", "16i", 0.1536, 0.2487, 0.4026], ["H", "16i", 0.0616, 0.1065, 0.5127], ["H", "16i", 0.2354, 0.1096, 0.6895], ["Cl", "8f", 0, 0.0182, 0.25]], "relaxed_in": "r²SCAN+rVV10", "starting_structure": "a measured one from the Crystallography Open Database"}, "ground_state": {"method": "r²SCAN+rVV10", "program": "dft", "energy_above_hull_meV_per_atom": 248, "band_gap_eV": 2.49, "magnetic_order": "none"}, "notes_on_the_results": {"notes": ["Spin–orbit coupling doesn't change the gap in r²SCAN on this structure, and so is taken not to change HSE06's."]}, "run_times": {"this_property": ["HSE06 single point (46 atoms, 32 k-points): 24 s on 32 vCPUs (AMD EPYC).", "r²SCAN single point (46 atoms, 32 k-points): 21 s on 4 vCPUs (AMD EPYC).", "r²SCAN single point (46 atoms, 72 k-points): 9 s on 16 vCPUs (AMD EPYC).", "r²SCAN single point with band energies, 2 runs (46 atoms, 32 k-points): 9 s (bands at 4 k-points) and 12 s (bands at 42 k-points) on 16 vCPUs (AMD EPYC).", "r²SCAN+SOC single point with band energies (46 atoms, 32 k-points, with a search for the band edges over many further k-points): 27 s on 16 vCPUs (AMD EPYC).", "Together these used 29 vCPU-minutes.", "Of these, the runs added for a study of the band edges with spin–orbit coupling (methods run: r²SCAN, r²SCAN+SOC) used 17 vCPU-minutes.", "A calculation may also rest on runs that weren't added for it."]}}